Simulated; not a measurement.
{"formula": "CdZnSi2P4", "space_group": "I-4", "property": "point defect", "of": {"defect": "As on Si's site", "site": ["Si", "2b", 0, 0, 0.5]}, "method": {"name": "r²SCAN supercell at one k-point, searched from several starting structures in PBEsol, corrected for its size, and set against HSE06's band edges", "program": "VASP 6.6.1, with our DFT code for the band edges and the permittivity, and pydefect 0.10.1 for the correction", "known_error": "Twenty donors' levels were 0.15 eV from measured ones on average, but the seven deeper than 0.1 eV were 0.4 off and the worst 1.4; formation energies were 0.5 eV off for Schottky and Frenkel pairs, nearly all in halides, and a like calculation of neutral oxygen vacancies was 0.8 eV off."}, "notes": ["Only the nearest neighbours are listed, so longer bonds may be left out.", "The remaining notes are on the crystal's structure and ground state.", "The gap in r²SCAN is typically 20 to 30% too narrow, by our tests."], "caution": "Some of these results are doubtful; see the notes after them.", "structure": {"cell": {"a": 5.527, "c": 10.512}, "sites": [["Cd", "2a", 0, 0, 0], ["Zn", "2c", 0, 0.5, 0.25], ["Si", "2b", 0, 0, 0.5], ["Si", "2d", 0, 0.5, 0.75], ["P", "8g", 0.2183, 0.2385, 0.6304]], "relaxed_in": "r²SCAN", "starting_structure": "a calculated one from the Open Quantum Materials Database"}, "values": {"host_band_gap_eV": 2.13, "stable_charges": [1, 0, -1], "transition_levels": [{"charges": "+1/0", "above_valence_band_eV": 1.59, "below_conduction_band_eV": 0.54}, {"charges": "0/-1", "above_valence_band_eV": 1.91, "below_conduction_band_eV": 0.22}], "formation_energy_with_fermi_level_at_valence_band_top_eV": {"+1": 0.0, "0": 1.59, "-1": 3.5}, "formation_energy_with_fermi_level_in_mid_gap_eV": 1.07, "growth_for_these_energies": {"favours_the_defect": "most", "chemical_potentials_from_elements_at_0_K_eV": {"As": 0.0, "Si": -0.55}, "in_equilibrium_with": ["the phases into which the crystal would decompose, in its place", "elemental As", "solid ZnSiP₂ from the Materials Project", "solid CdP₂ from the Materials Project"]}, "unpaired_electrons": {"+1": 0, "0": 1, "-1": 0}, "capture_of_a_carrier": {"charge_before": 0, "captures": "hole", "zero_phonon_line_eV": 1.59, "relaxation_energy_eV": 0.24, "mean_phonon_energy_meV": 36, "huang_rhys_factor": 6.7, "classical_barrier_to_nonradiative_capture_eV": 1.9, "emission_peak_if_radiative_eV": 1.35, "emission_width_at_300_K_eV": 0.28}}, "ground_state": {"method": "r²SCAN", "program": "our DFT code", "energy_above_hull_meV_per_atom": 14, "magnetic_order": "none"}, "notes_on_the_results": {"notes": ["Charges from +1 to −1 were calculated, in a supercell of 48 atoms whose images lie 10.2 Å apart. There, at one mean-value k-point, away from Γ, VASP relaxed eight defect structures with PBEsol, and then, with r²SCAN, the best at each charge that the defect held. A relaxation stops, often at its first step in the second functional, once it is predicted to gain under 4 meV more in the first or 8 meV in the second, and that gain is counted. One that runs out of steps may have up to 50 meV left. The size correction (after Kumagai and Oba) uses a static permittivity of 11.6 to 11.8 by axis. Of two sites it is on the one that is lowest at a charge of +1, by 0.09 eV in PBEsol. Its other charges were started only there, and on another site its levels may differ.", "Aligned by the mean electrostatic potential, HSE06's valence-band top lies 0.31 eV below r²SCAN's, and its conduction-band bottom 0.10 eV above r²SCAN's, whose gap is 1.72 eV with the supercell's settings. Unless it is said below, a deep level stays put while those edges move, so its depth changes by that edge's shift.", "At a charge of +1, it has 4 P at 2.33 Å, where Si had 4 P at 2.25 Å. At a charge of 0, with one unpaired electron and 70% of the atoms' spin on three P and one As, it has 4 P at 2.37 to 2.42 Å, where Si had 4 P at 2.25 Å. At a charge of −1, it has 4 P at 2.38 to 2.49 Å, where Si had 4 P at 2.25 Å, and lies 0.3 Å off the site.", "These energies put the crystal 14 meV per atom above its competing phases of other formulas, which is within the functional's error, so it is taken as level with them, which narrows the chemical potentials' range or fixes them.", "At a charge of 0 the defect can capture a hole from the valence-band top, which frees 1.59 eV. The atoms then move, by 2.2 amu^½ Å in mass-weighted distance, and give 0.24 eV to phonons, so the emission peaks at 1.35 eV. Of that relaxation, 0.03 eV is the correction for the cell's size, mostly for the ions' polarisation beyond it. The motion and its forces are only those within the cell. By the forces that set off that motion, the phonons' mean energy is 36 meV, and so the Huang–Rhys factor is 6.7. That makes the band 0.22 eV wide at half its height in the cold, and 0.28 eV at 300 K. The two states' parabolas cross 1.9 eV up, which is the classical barrier to capture without light. Any error in HSE06's gap passes into these energies. Stiff modes rule the phonons' mean energy, so the Huang–Rhys factor is a lower bound. In our tests in GaN, this method's emission peaks were 0.15 to 0.9 eV too low.", "These further numbers aren't settled. At a charge of 0 the search for a trapped electron found one that is bound by 0.58 eV, but only 20% of it lies on its leading atom. The distortion that traps the electron costs 0.45 eV, so that its light would peak at 1.11 eV."]}, "run_times": {"this_property": ["Our DFT code, r²SCAN single point (8 atoms, 4×4×4 k-mesh): 6 s on 4 vCPUs (AMD EPYC).", "Our DFT code, HSE06 single point with band energies (8 atoms, 4×4×4 k-mesh, bands at 1 k-point): 25 s on 16 vCPUs (AMD EPYC).", "Our DFT code, r²SCAN single point with band energies (8 atoms, 128 k-points, bands at 4 k-points): 14 s on 4 vCPUs (Intel Xeon).", "Our DFT code, r²SCAN DFPT Γ-point phonons, permittivity and Born charges with their ground state (8 atoms, 5×5×5 k-mesh, further k-points of its own for the field's response): 24 s on 16 vCPUs (AMD EPYC).", "pydefect, finite-size charge corrections, 12 runs: 2 to 3 s each on 4 vCPUs, summing to 32 s.", "Its runs, timed or not, include those on the perfect crystal, and any on an element, but not those behind its hull of competing phases."]}}